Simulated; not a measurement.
{"formula": "C22H24O6S2", "space_group": "P-1", "property": "band gap under pressure", "method": {"name": "r²SCAN+rVV10, from cells of slightly less and more volume with the shape and atoms relaxed, at 0 K", "program": "dft", "known_error": "In our tests of r²SCAN on nine mostly stiff crystals without moments, the gap's dE/d ln V was on average 1.0 eV from the measured one and its dE/dP 7 meV per GPa, though a soft crystal's error per GPa can be many times that."}, "notes": ["Its molecules, chains or layers are only weakly bound to one another, so the modulus, and any slope per GPa, is rough.", "The remaining notes are on the crystal's structure and ground state.", "In a crystal of molecules, the gap in r²SCAN+rVV10 was typically 35 to 45% narrower than by G₀W₀ in our tests."], "values": {"gap_slope_with_pressure_meV_per_GPa": -83.7, "gap_slope_with_log_volume_eV": 1.15, "least_direct_gap_slope_with_log_volume_eV": 1.15, "hydrostatic_bulk_modulus_GPa": 13.8}, "structure": {"cell": {"a": 5.522, "b": 7.252, "c": 12.322, "alpha": 90.37, "beta": 93.38, "gamma": 100.49}, "sites": [["C", "2i", 0.0147, 0.2736, 0.1286], ["C", "2i", 0.0233, 0.688, 0.7632], ["C", "2i", 0.164, 0.4186, 0.3022], ["C", "2i", 0.171, 0.8286, 0.0459], ["C", "2i", 0.2467, 0.335, 0.0884], ["C", "2i", 0.2913, 0.8538, 0.4922], ["C", "2i", 0.325, 0.0101, 0.4114], ["C", "2i", 0.3689, 0.9323, 0.2998], ["C", "2i", 0.3938, 0.4879, 0.2622], ["C", "2i", 0.4111, 0.3925, 0.6658], ["C", "2i", 0.4328, 0.4416, 0.1554], ["H", "2i", 0.0354, 0.9101, 0.0714], ["H", "2i", 0.1304, 0.448, 0.3858], ["H", "2i", 0.1263, 0.6861, 0.0769], ["H", "2i", 0.1555, 0.0678, 0.4055], ["H", "2i", 0.2021, 0.7392, 0.732], ["H", "2i", 0.2166, 0.8188, 0.2746], ["H", "2i", 0.232, 0.435, 0.669], ["H", "2i", 0.2836, 0.2994, 0.0062], ["H", "2i", 0.355, 0.8943, 0.0773], ["H", "2i", 0.3719, 0.0462, 0.242], ["H", "2i", 0.3879, 0.5112, 0.8764], ["H", "2i", 0.4584, 0.4001, 0.5811], ["O", "2i", 0.1063, 0.7353, 0.4862], ["O", "2i", 0.1828, 0.8244, 0.9306], ["O", "2i", 0.4788, 0.8341, 0.5621], ["S", "2i", 0.3393, 0.1468, 0.7064]], "relaxed_in": "r²SCAN+rVV10", "starting_structure": "a measured one from the Crystallography Open Database"}, "ground_state": {"method": "r²SCAN+rVV10", "program": "dft", "energy_above_hull_meV_per_atom": 199, "band_gap_eV": 3.53, "magnetic_order": "none"}, "notes_on_the_results": {"notes": ["With 2% less and more volume (steps of 0.02 in ln V), and the shape and atoms relaxed, the pressure changes by +0.30 and −0.25 GPa, which is a bulk modulus of 13.8 GPa. Each 1% of volume changes a by 0.37%, b by 0.31% and c by 0.34%, and the angles too.", "The r²SCAN+rVV10 gap changes by −23 meV when squeezed and by +23 meV when stretched, so dE/d ln V is 1.15 eV and dE/dP is −83.7 meV per GPa.", "The gap stays direct, so the least direct gap has nearly the same slope."]}, "run_times": {"this_property": ["r²SCAN+rVV10 relaxation in a fixed cell, 11 runs (54 atoms, 96 k-points): from 29 s (1 step) to 2.2 min (10 steps) on 16 vCPUs, summing to 14 min.", "r²SCAN+rVV10 single point with band energies, 3 runs (54 atoms, 24 k-points, bands at 34 k-points): 15 to 21 s each on 16 vCPUs (Intel Xeon), summing to 56 s.", "Together these used 3.9 vCPU-hours."]}}